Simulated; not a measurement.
{"formula": "Cr(PO4)F", "space_group": "C2/c", "property": "magnetic ground state among collinear orders", "method": {"name": "r²SCAN+U (U = 1 eV on Cr)", "program": "dft", "known_error": "On oxides and halides with a U in our tests, it told rightly whether a magnet has a net moment or is an antiferromagnet in 158 of 184, missed measured ordered moments by 0.3 μB on average, and gave an order to 10 of 11 that really have none. Its competing phases and elements may have used one too. Put on one zero, their energies agreed within 0.13 meV per atom in nine of ten, but about one magnetic run in fifty ended in another state."}, "notes": ["The moments are spins alone, and a site's is that within a sphere whose radius is about 0.4 of its atom's shortest bond.", "A label such as O1 counts that element's sites, in the structure's order."], "caution": "Some of these results are doubtful; see the notes after them.", "structure": {"cell": {"a": 6.629, "b": 7.761, "c": 7.128, "beta": 117.02}, "sites": [["Cr", "4a", 0, 0, 0], ["P", "4e", 0, 0.3295, 0.25], ["O", "8f", 0.083, 0.2177, 0.1201], ["O", "8f", 0.1928, 0.4434, 0.4022], ["F", "4e", 0, 0.9121, 0.25]], "relaxed_in": "r²SCAN+U (U = 1 eV on Cr)", "starting_structure": "a calculated one from the Alexandria database"}, "values": {"magnetic_order": "ferromagnetic", "kind_of_order_is_decided_in_this_method": true, "net_moment_μB_per_formula_unit": 2.0, "magnetisation_T": 0.29, "site_moments_μB": {"Cr": 1.79, "O1": -0.04, "O2": -0.04, "F": 0.03}, "list_of_orders": [{"order": "parallel spins", "energy_meV_per_magnetic_atom": 0}, {"order": "spins opposed in all of the Cr–Cr pairs at 3.56 Å and half at 5.10 Å", "energy_meV_per_magnetic_atom": 2.9}, {"order": "spins opposed in all of the Cr–Cr pairs at 3.56 Å and all at 5.10 Å", "energy_meV_per_magnetic_atom": 4.2}, {"order": "spins opposed in half of the Cr–Cr pairs at 3.56 Å and none at 5.10 Å", "energy_meV_per_magnetic_atom": 5.0}]}, "ground_state": {"method": "r²SCAN+U", "program": "dft", "energy_above_hull_meV_per_atom": 45}, "notes_on_the_results": {"notes": ["By their coarse meshes of k-points, the list's energies can be several meV off.", "This is the lowest state found from 16 collinear starts. The list's distances and energies, per Cr, are from rougher runs with fewer k-points, on the structure relaxed from parallel spins. With the two compared states relaxed and with the full k-points, the best other state lies 2.2 meV per Cr higher. The list leaves out further states, from +6.6 up.", "The electrons with a U may settle in several states, and this is the lowest that a search found in this cell.", "In our tests on oxides of tetravalent or pentavalent Cr, so narrow a gap in r²SCAN with a U was typically a quarter of HSE06's. So it may be several times too narrow, though the only one that we could set against measurement was too wide."]}}